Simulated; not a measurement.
{"formula": "BaSn5", "space_group": "P6/mmm", "property": "barrier to an atom's migration", "of": {"atom": "Sn", "mechanism": "vacancy", "path": "the easiest that leads in all three directions"}, "method": {"name": "r²SCAN in a supercell, on paths from nudged elastic bands in the learned potential PET-MAD", "program": "The DFT code, with UPET 0.3.1 and ASE 3.30 for the paths", "known_error": "For vacancies in eight pure metals in our tests, plain r²SCAN missed measured barriers by 0.12 eV on average."}, "notes": ["The barrier is the least energy, above the lowest form of one isolated vacancy, at which the hops that were found join into one network in three directions. The energy to make the vacancy, its binding to other defects, and zero-point motion are left out.", "The supercell has 54 atoms and repeats every 11.8 Å, with the crystal's lattice held. The vacancy is neutral, since the crystal is a metal.", "The potential's own figures and the size corrections come from structures that the learned potential PET-MAD relaxed and DFT didn't. The potential was trained on r²SCAN.", "Each energy has its own size correction, for the strain between the defect and its periodic copies, which the potential finds in a cell of 216 atoms.", "An element's sites are numbered in the order in which the structure lists them.", "The search follows a limited number of forms and hops, and can miss a lower path.", "Fixed settings of the search for hops, unless a run says otherwise: BFGS relaxes the defect's forms to 0.015 eV/Å or for 150 steps, whichever comes first. Each hop is first relaxed halfway along, in up to 5 of the roomiest ways past the atoms in between. Only hops that may bear on a barrier, and a few more, get a band, by one of those ways. Another way gets one only if its middle lies below that band's top, so a lower way can be missed. A band starts with 5 to 9 images between its ends, and has springs of 1 eV/Å² and the improved tangent. FIRE moves it to 0.3 eV/Å or for 25 steps, and then, with its top image climbing and looser limits for the others, to 0.04 eV/Å or for 80 steps. A band that passes a resting place is split there. A top image that hasn't settled is then moved on its own, by BFGS. A hop is given up if its ends relax to other places, if over 0.12 eV/Å is left on its top image, or if an atom jumps over 2.2 Å between images. In a larger cell BFGS relaxes each form and saddle to 0.01 eV/Å or for 110 steps, with a saddle kept from moving along its unstable mode, or along its band if none is found. It counts as lost there if its fastest atom's distance to one of its 4 nearest neighbours changes by over 0.3 Å. Any band still running 120 minutes into the search is stopped, and so is any relaxation at 180 minutes.", "Fixed settings of the denser bands in PET-MAD: up to 12 hops that still have no saddle, and may decide the easiest path or the barrier that was asked for, get such bands from two starts, and keep the lower. Those have 7 to 35 images between their ends, whatever number the run has set, and springs of 5 eV/Å². FIRE moves them whole for up to 250 steps, and only then do their top images climb, by BFGS. They are given up 220 minutes into the search, and in this potential the search's other two limits on time are 180 minutes longer than usual.", "Fixed settings of DFT's correction of a hop: it takes up to 10 quasi-Newton steps, which start from the potential's force constants and move no atom over 0.2 Å. They end once the next is predicted to change the energy by under 0.02 eV, or 0.06 after the last that is allowed, and that change is added. A saddle whose first forces reach 0.15 eV/Å (rms) is also tested by a step off it, if any step is left.", "The values leave out spin–orbit coupling.", "The remaining notes are on the crystal's structure and ground state.", "A real form can lie above another if it is made at high pressure or temperature. DFT can also misrank two forms, as r²SCAN puts rutile above anatase, and hcp Co above bcc.", "r²SCAN puts grey tin, the reference for Sn, about 0.1 eV per atom too far below white tin, the metal (against the real difference in Mehl et al., arXiv:2010.07168). So a metal's formation energy can be about 0.1 eV too high for each Sn atom, as our fit to measured intermetallics also finds, with a wide scatter. That changes its energy above the hull only where elemental Sn is a competing phase."], "caution": "The crystal's structure or ground state is in some doubt; see the notes after the results.", "values": {"barrier_in_all_three_directions_eV": 1.09, "hops_calculated_in_DFT": [{"between": "Sn2 and Sn2", "length_Å": 4.29, "direction": "along c", "saddle_above_the_lowest_form_eV": 1.09}], "neighbours_of_the_moving_atom": {"at_the_limiting_saddle": "6 Sn at 3.20 to 3.71 Å and 3 Ba at 3.57 Å", "nearest_other_atom_there": "Sn at 4.15 Å", "nearest_Sn_there_had_they_not_moved": "3.46 to 4.18 Å", "nearest_Sn_when_it_is_on_its_lattice_site": "4 at 2.94 to 3.12 Å"}, "size_correction_in_the_barrier_eV": -0.15, "by_the_learned_potential_alone": {"barrier_in_all_three_directions_eV": 1.17, "energies_along_the_limiting_hop_without_size_correction_eV": [0.36, 0.54, 1.03, 1.32, 1.16, 0.93, 0.86, 0.78, 0.36], "limiting_hop_bows_by_Å": 0.0}}, "structure": {"cell": {"a": 5.395, "c": 7.233}, "sites": [["Ba", "1a", 0, 0, 0], ["Sn", "1b", 0, 0, 0.5], ["Sn", "4h", "1/3", "2/3", 0.2966]], "relaxed_in": "r²SCAN", "starting_structure": "a calculated one from the Materials Project"}, "ground_state": {"method": "r²SCAN", "program": "dft", "energy_above_hull_meV_per_atom": 69, "magnetic_order": "none"}, "notes_on_the_results": {"notes": ["As the potential relaxes it, without DFT, the vacancy is lowest at Sn1. It is 0.37 eV higher at Sn2.", "The path also needs 2 other kinds of hop, with lower saddles, which this calculation left to the potential. Only hops between Sn's own sites were tried, though in an alloy a path through another element's may be lower.", "On the potential's vacancy and saddle, r²SCAN found forces of 0.07 eV/Å (rms). Relaxing them in r²SCAN moved atoms by up to 0.15 Å. That took 1 step for the vacancy and 1 step for the saddle.", "Of 7 candidate hops, the potential has a finished band for 6. With no correction for the cell's size, it has the limiting hop's top at 1.32 eV. The lowest hops that this calculation left to the potential are one from Sn2 to Sn2, of 3.12 Å along ⟨1 −1 0⟩, with its top at 0.60 eV; one from Sn1 to Sn2, of 3.44 Å, at 0.69 eV; one from Sn2 to Sn2, of 2.94 Å along c, at 0.73 eV. Those with no finished band include one from Sn2 to Sn2, of 5.30 Å, whose roughly relaxed middle lies at 2.56 eV.", "The easiest path, which crosses the crystal in the ab plane, takes 0.43 eV, by a calculation that rests partly on structures which only the potential relaxed.", "In the supercell the potential has 0.60 eV for the saddle that limits its own easiest path, and on the same structures, with no atom moved, a second potential, PET-OMat, has 0.32 eV.", "The remaining notes are on the crystal's structure and ground state.", "Another structure of this formula, one built by analogy with a form of BaGe₅, in space group Imma, lies 20 meV per atom below the crystal."]}, "run_times": {"this_property": ["The learned potential PET-MAD, relaxations and nudged elastic bands for a vacancy's hops, then single points of the smaller cell in PET-OMat (53 atoms, at least 6 paths, minima and saddles relaxed again with 215 atoms): 3.4 min on 16 vCPUs (Intel Xeon).", "The learned potential PET-MAD, finite-difference Hessian to precondition DFT's steps, 2 runs (53 atoms): 28 to 37 s each on 4 vCPUs (AMD EPYC).", "r²SCAN single point, 4 runs (53 atoms, 32 k-points): 32 s to 2.2 min each on 16 vCPUs, summing to 4.4 min.", "Together these used 2.1 vCPU-hours."]}}